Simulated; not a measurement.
{"formula": "Ba2PtZn", "space_group": "R3m", "property": "Bader charges", "method": {"name": "r²SCAN+rVV10, with Bader's analysis of the density", "program": "our DFT code", "known_error": "In our tests on over 100 crystals, our DFT code's and VASP's mean charges of an element differed by 0.01 e in the median, and by about 0.3 e at most, in perchlorates, where our DFT code's match a calculation with all the electrons."}, "notes": ["Sites are numbered by element in the order of the structure's list, and are given only where an element's atoms differ by 0.05 e or more.", "A Bader charge is not an oxidation state: in a salt it's usually smaller, and in an alloy it also counts how the atoms share the space.", "Our own script averages the atoms' charges, and gives any maximum of the density on a bond between two like atoms of a non-metal or metalloid to those atoms.", "Electrons between the atoms, as in an electride, count as an atom's unless the density has a maximum there.", "The values leave out spin–orbit coupling."], "values": {"mean_charges_e": {"Ba": 0.82, "Pt": -1.55, "Zn": -0.09}, "charges_of_unlike_sites_e": {"Ba1": 0.76, "Ba2": 0.89}, "mean_basin_volumes_Å3": {"Ba": 46.2, "Pt": 33.6, "Zn": 20.7}}, "structure": {"cell": {"a": 4.505, "c": 25.042}, "sites": [["Ba", "3a", 0, 0, 0], ["Ba", "3a", 0, 0, 0.1669], ["Pt", "3a", 0, 0, 0.4164], ["Zn", "3a", 0, 0, 0.7502]], "relaxed_in": "r²SCAN+rVV10", "starting_structure": "a calculated one from the Alexandria database"}, "ground_state": {"method": "r²SCAN+rVV10", "program": "our DFT code", "energy_above_hull_meV_per_atom": 0, "magnetic_order": "none"}, "run_times": {"this_property": ["Our DFT code, r²SCAN+rVV10 single point with Bader charges (4 atoms, 1,728 k-points): 46 s on 4 vCPUs (AMD EPYC)."]}}